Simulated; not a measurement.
{"formula": "CaCr4O8", "space_group": "R-3m", "property": "magnetic ground state among collinear orders", "method": {"name": "r²SCAN+U (U = 1 eV on Cr)", "program": "dft", "known_error": "On oxides and halides with a U in our tests, it told rightly whether a magnet has a net moment or is an antiferromagnet in 158 of 184, missed measured ordered moments by 0.3 μB on average, and gave an order to 10 of 11 that really have none. Its competing phases and elements may have used any of our builds. Put on one zero, their energies agreed within 0.13 meV per atom in nine of ten, but about one magnetic run in fifty ended in another state."}, "notes": ["The moments are spins alone, and a site's is that within a sphere whose radius is about 0.4 of its atom's shortest bond.", "A label such as Cr1 counts that element's sites, in the structure's order.", "The polarisation is averaged over about 0.1 eV."], "caution": "Some of these results are doubtful; see the notes after them.", "values": {"magnetic_order": "ferromagnetic", "kind_of_order_is_decided_in_this_method": false, "net_moment_μB_per_formula_unit": 10.0, "magnetisation_T": 0.72, "site_moments_μB": {"Cr1": 2.31, "Cr2": 2.09, "O1": -0.13}, "spin_polarisation_at_fermi_level_percent": 100, "whole_band_gap_of_the_insulating_spin_eV": 4.02, "list_of_orders": [{"order": "parallel spins", "energy_meV_per_magnetic_atom": 0}, {"order": "spins opposed in none of the Cr1–Cr2 pairs at 2.90 Å and all at 5.76 Å", "energy_meV_per_magnetic_atom": 0.3}, {"order": "spins opposed in 1/3 of the Cr1–Cr2 pairs at 2.90 Å and 2/3 at 5.76 Å", "energy_meV_per_magnetic_atom": 40}, {"order": "spins opposed in 1/3 of the Cr1–Cr2 pairs at 2.90 Å and 5/6 at 5.76 Å", "energy_meV_per_magnetic_atom": 41}, {"order": "spins opposed in all of the Cr1–Cr2 pairs at 2.90 Å and all at 5.76 Å", "energy_meV_per_magnetic_atom": 42}]}, "structure": {"cell": {"a": 5.809, "c": 16.529}, "sites": [["Ca", "3a", 0, 0, 0], ["Cr", "3b", 0, 0, 0.5], ["Cr", "9d", 0.5, 0, 0.5], ["O", "6c", 0, 0, 0.2229], ["O", "18h", 0.1645, 0.8355, 0.1052]], "relaxed_in": "r²SCAN+U (U = 1 eV on Cr)", "starting_structure": "a calculated one from the Alexandria database"}, "ground_state": {"method": "r²SCAN+U", "program": "dft", "energy_above_hull_meV_per_atom": 108}, "notes_on_the_results": {"notes": ["By their coarse meshes of k-points, the list's energies can be several meV off.", "The magnetic order is undecided, since the lowest states are too close to rank with confidence. One of them has opposed spins and no net moment, and the values are for another.", "This is the lowest state found from 17 collinear starts. The list's distances and energies, per Cr, are from rougher runs with fewer k-points, on the structure relaxed from parallel spins. With the full k-points, and relaxed only where that promised a gain, the best other state lies 0.2 meV per Cr higher. The list leaves out further states, from +44 up.", "The electrons with a U may settle in several states, and this is the lowest that a search found in this cell.", "It is a half-metal, with its gap in the minority spin.", "The crystal comes out as a metal with its U, which suits insulators: a U favours moments, and an order of charges or orbitals that would open a gap can be missed."]}}